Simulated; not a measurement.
{"formula": "LiBC", "space_group": "P6_3/mmc", "property": "lattice thermal conductivity", "of": {"temperature_K": 300}, "method": {"name": "the phonons' Boltzmann equation with three-phonon, four-phonon and isotope scattering, and wave-like tunnelling between branches, on forces from r²SCAN", "program": "The DFT code, phono3py 4.13 and FourPhonon 1.3, with our own scripts for the force constants", "known_error": "In our test of r²SCAN near 300 K on 44 crystals that are bonded in three dimensions, it lay typically 13% above single crystals' measured values and 50% above polycrystals', and one in ten was off by a factor of 2."}, "notes": ["The crystal is taken as perfectly ordered, and any mixing of its elements on one kind of site, as in a solid solution, would usually lower the conductivity, and greatly if their masses differ widely.", "The conductivity is a mean over directions, for the perfect lattice as it is at 0 K, whether or not that survives to this temperature.", "The force constants were fitted to the forces in 92 randomly displaced supercells, with Born charges found by perturbation theory with r²SCAN.", "The strongest bonds set the cubic forces' share, which says little of a loosely held atom.", "The carriers' medians are weighted by the heat that each mode carries, and that of the free path needn't be the product of the other two. These medians follow whichever modes still carry the heat, so more scattering can raise them.", "The carriers' speed along a direction is only its part that way, and the figures that name no direction are of the mean.", "Branches are counted from the lowest at each wavevector.", "The phonons' mesh has 2,023 wavevectors, and a listed mode's share of the heat is that of all its equivalent wavevectors together. The modes nearest Γ also stand for the longer waves that the mesh misses, so their shares, and those of the lowest frequencies, depend on the mesh.", "The grains' walls are taken to scatter every phonon. The values by axis within one grain have the bulk crystal's tunnelling.", "Wavevectors q are in the reciprocal axes of the conventional cell."], "structure": {"cell": {"a": 2.74, "c": 7.003}, "sites": [["Li", "2a", 0, 0, 0], ["B", "2c", "1/3", "2/3", 0.25], ["C", "2d", "1/3", "2/3", 0.75]], "relaxed_in": "r²SCAN", "starting_structure": "a calculated one from the Materials Project"}, "values": {"conductivity_W_per_m_K": 95, "conductivity_by_axis_W_per_m_K": {"a": 130, "b": 130, "c": 27}, "isotopically_pure_conductivity_W_per_m_K": 110, "conductivity_in_100_nm_grains_W_per_m_K": 55, "conductivity_by_axis_within_one_100_nm_grain_W_per_m_K": {"a": 74, "b": 74, "c": 17}, "frequency_below_which_heat_is_carried_in_100_nm_grains_cm-1": {"50%": 339, "90%": 721}, "percent_of_heat_by_the_lowest_three_branches_in_100_nm_grains": 37, "lattice_thermal_diffusivity_mm2_per_s": 33, "isochoric_heat_capacity_MJ_per_m3_K": 2.87, "heat_carriers": {"median_free_path_nm": 42, "median_speed_km_per_s": 9.5, "median_lifetime_ps": 6.8, "percent_of_heat_capacity_that_carries_half_the_heat": 3.7}, "heat_carriers_along_the_best_direction": {"median_speed_km_per_s": 8.7, "median_lifetime_ps": 6.4, "percent_of_heat_capacity_that_carries_half_the_heat": 2.1}, "heat_carriers_along_the_worst_direction": {"median_speed_km_per_s": 5.1, "median_lifetime_ps": 9.0, "percent_of_heat_capacity_that_carries_half_the_heat": 1.0}, "frequency_below_which_heat_is_carried_cm-1": {"50%": 255, "90%": 645}, "percent_of_heat_by_frequency_cm-1": {"0 to 100": 4, "100 to 200": 32, "200 to 300": 25, "300 to 400": 6, "400 to 500": 7, "500 to 600": 11, "600 to 700": 7, "700 to 800": 2, "800 to 900": 2, "over 900": 3}, "percent_of_heat_by_branch": {"1": 12, "2": 16, "3": 24, "4": 7, "5": 5, "6": 2, "7 to 18": 33}, "modes_that_carry_the_most_heat": [{"branch": 3, "at": "q = (1/17, 0, 0)", "equivalent_wavevectors": 6, "frequency_cm-1": 144, "speed_km_per_s": 17, "lifetime_ps": 57, "percent_of_heat": 8.4}, {"branch": 3, "at": "q = (1/17, 0, 1/7)", "equivalent_wavevectors": 12, "frequency_cm-1": 148, "speed_km_per_s": 16, "lifetime_ps": 29, "percent_of_heat": 6.5}, {"branch": 3, "at": "q = (1/17, 0, 2/7)", "equivalent_wavevectors": 12, "frequency_cm-1": 161, "speed_km_per_s": 14, "lifetime_ps": 14, "percent_of_heat": 1.9}, {"branch": 2, "at": "q = (1/17, 0, 0)", "equivalent_wavevectors": 6, "frequency_cm-1": 94, "speed_km_per_s": 11, "lifetime_ps": 28, "percent_of_heat": 1.8}, {"branch": 2, "at": "q = (1/17, 1/17, 1/7)", "equivalent_wavevectors": 12, "frequency_cm-1": 166, "speed_km_per_s": 10, "lifetime_ps": 22, "percent_of_heat": 1.6}, {"branch": 2, "at": "q = (1/17, 0, 1/7)", "equivalent_wavevectors": 12, "frequency_cm-1": 100, "speed_km_per_s": 10, "lifetime_ps": 14, "percent_of_heat": 1.3}, {"branch": 2, "at": "q = (1/17, 1/17, 0)", "equivalent_wavevectors": 6, "frequency_cm-1": 162, "speed_km_per_s": 11, "lifetime_ps": 27, "percent_of_heat": 1.1}, {"branch": 2, "at": "q = (1/17, 1/17, 2/7)", "equivalent_wavevectors": 12, "frequency_cm-1": 176, "speed_km_per_s": 10.0, "lifetime_ps": 16, "percent_of_heat": 1.0}], "heat_capacity_weighted_anharmonic_linewidth_percent_of_frequency": 0.7, "cubic_forces_at_classical_thermal_displacements_percent_of_harmonic": 10, "four_phonon_percent_of_heat_carrying_phonons_scattering": 11, "tunnelling_percent_of_conductivity": 0}, "ground_state": {"method": "r²SCAN", "program": "dft", "energy_above_hull_meV_per_atom": 0, "magnetic_order": "none"}, "notes_on_the_results": {"notes": ["The conductivity would be 16% higher without four-phonon scattering, and 2% lower in the relaxation-time approximation.", "Our own correction for the longest sound waves, which phono3py's mesh samples poorly, gives 8% of the conductivity.", "By the fitted force constants, the lowest optical mode at Γ is 177 cm⁻¹, moving the atoms mostly perpendicular to c, with 53% of its kinetic energy on C and 47% on B; and the lowest mode of the waves that double the cell, at A, is 114 cm⁻¹, moving the atoms mostly perpendicular to c, with 44% of its kinetic energy on C, 39% on B and 17% on Li.", "A separate calculation of its harmonic spectrum, by frozen waves, found no imaginary mode at its own wavevectors.", "The remaining notes are on the crystal's structure and ground state.", "At its size, the gap in r²SCAN is typically 20 to 40% too narrow, by our tests, and can be under half the real one."]}, "run_times": {"this_property": ["Drawing of randomly displaced supercells: 1 s on 4 vCPUs (AMD EPYC).", "r²SCAN single point, 94 runs: from 3 s (18 atoms, 48 k-points) to 18 s (30 atoms, 36 k-points) on 4 vCPUs, summing to 12 min.", "r²SCAN single point, 2 runs (30 atoms, 60 k-points): 6 s each on 16 vCPUs (AMD EPYC).", "r²SCAN DFPT permittivity and Born charges with their ground state (6 atoms, 400 k-points, 1,792-point k-mesh for the density and further k-points of its own for the field's response): 16 s on 4 vCPUs (Intel Xeon 6975P-C).", "phono3py and FourPhonon, phonon Boltzmann transport with three-phonon scattering and randomly sampled four-phonon processes, after a fit of force constants to given forces (6 atoms, 2,023 three-phonon q-points): 3.0 min on 16 vCPUs (Intel Xeon).", "Together these used 1.7 vCPU-hours."]}}